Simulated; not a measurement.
{"subject": "A step of wet etching: the Si–O bond of SiF₃–OSi(CH₃)₃, attacked in water by water, with 3 further water molecules", "context": "The cluster is a free molecule that stands for one site of a silylated oxide or low-k film, with no lattice to hold it. The etchant is met in rinses and every aqueous bath. Clusters and etchants are crossed systematically, so this needn't be a workable etch, and one step's rate isn't a film's etch rate.", "cluster_smiles": "C[Si](C)(C)[O:2][Si:1](F)(F)F", "etchant_smiles": "[OH2:3]", "numbered_atoms": "1 is the centre, 2 leaves it, and 3 or an atom like it attacks. Protons on N, O, S and halogens are free to move, so the names are of the starting forms.", "total_charge": 0, "method": {"search": "A learned potential (OrbMol-v2), with a correction for the solvent that we fitted to DFT, searched at random for the complexes, intermediates and saddles, with protons passing directly or by way of the other molecules. It kept only paths on which the named etchant breaks the named bond, though a water may bind the centre too, and which leave the cluster's other bonds whole. So an attack by another of the molecules, on another bond or on a capping group may be faster. Most of that search ran on a quicker network that we taught to copy the potential, which then refined the lowest. All structures are closed shells, so no path by way of radicals, or of the solid's own electrons and holes, was searched.", "structures_and_vibrations": "B3LYP-D4 in PySCF, in a C-PCM continuum of water with SMD's radii (but at least 2 Å for metals), then converged the lowest candidates, followed each saddle downhill to both its ends by relaxations in short steps, and gave the vibrations, by differences of its forces. Its basis is def2-SVP on H to F, and def2-TZVP on heavier atoms without the main groups' f functions, with diffuse functions on N, chalcogens and halogens. Every structure, vibration and energy here is from DFT or beyond. ", "energies": "Final energies are single points by PySCF, in the def2-TZVPD basis with density fitting, in SMD's continuum of water at 25 °C, with SMD18's radii for Br and I and at least 2 Å for each metal. Elements past Kr have def2's scalar-relativistic core potentials, and there is no other relativity, no spin–orbit coupling and no counterpoise correction. The second continuum is C-PCM, with 1.2 times the van der Waals radii (1.32 Å for H, and at least 2.4 Å for metals) and no surface tensions. The values in a vacuum are on the same structures. There most ions with two or more negative charges don't bind their last electrons, which only the basis holds in. CCSD(T) is a composite estimate of its basis limit in a vacuum, with ωB97M-V's solvation energy added: Hartree–Fock in quadruple zeta, MP2's correlation extrapolated from triple and quadruple zeta (both by PySCF), and Psi4's DLPNO-CCSD(T) less its local MP2 in triple zeta, with its normal cut-offs, but for a tight one on pairs and looser ones on triples. The bases are jun-cc-pV(n+d)Z for H, B to F and Al to Cl, cc-pwCVnZ for the d block, and aug-cc-pwCVnZ less its highest diffuse shell for the heavier p block, with core potentials from Cu on. The d block's outer cores and the heavier p block's d shells are correlated, and other cores are frozen. On 14 small reactions of ours, the local approximation was 0.014 eV (0.6% of their mean size) from canonical CCSD(T) on average, and at most 0.04 eV (3%), and bound every complex a little too weakly.", "charges_and_bond_orders": "Charges, Wiberg's bond orders (both in intrinsic atomic orbitals) and frontier levels are ωB97M-V's in SMD. Atoms are numbered by their lines in that point's own structure, and angles are in degrees.", "free_energies": "A free energy adds to each method's energy the zero-point and thermal terms of a rigid rotor and harmonic oscillator, with Grimme's free-rotor entropy for soft modes, at 1 mol/L. Each state is the lowest arrangement that was found for it, with no symmetry number or entropy of conformers, so values are for one bond. Changes of conformer and of hydrogen bonds, the moves of protons away from an intermediate's centre or within the reactants' and products' complexes, and a metal's uptake of water are all taken to be fast.", "barriers_and_rates": "The barrier is the largest rise in free energy along the path, from the separate reactants, their complex, or any intermediate that is reached before that rise's top. B3LYP-D4, with estimated thermal terms, judges which minima off the path are so reached. But where such a minimum seemed deep enough to raise the barrier, and its way in lay within about 30 kJ/mol of that top, ωB97M-V at 25 °C settles it for all methods. Every method's barrier is along the path that is lowest by ωB97M-V, which needn't be its own lowest. Rates are Eyring's, with no tunnelling or recrossing. The continuum is that of pure water at 25 °C at every temperature, which is a rough stand-in for a hot or concentrated bath, and its own entropy is counted in the energy. Bringing molecules together costs a gas's entropy here, so a barrier from the separate reactants probably grows too fast with temperature, by roughly 15 kJ/mol in 100 K, and these rates give no reliable activation energy."}, "known_errors": "These calculations missed their check against measurements, in every method. On 31 measured rates of molecules in water, ωB97M-V's barriers are 13 kJ/mol (17%) off on average, which is over a hundredfold in rate. It orders 49 of 53 clearly different pairs of molecules' rates rightly, but its differences are about as far off as the measured ones are large. Against 19 etch rates of Si, Ge and their compounds, each taken as one site's barrier, it's 27 kJ/mol (30%) off, and orders only 16 of 21 clear pairs rightly, so it doesn't predict selectivities. Its 22 activation energies are 30 kJ/mol (51%) too low on average. No molecule tested an oxidation, fluoride's attack on Si, or any bond of Si or Ge but Si–O, and nothing tested HfO₂, ZrO₂, a low-k film or any III–V compound but AlN. For Si–O bonds, ωB97M-V's barriers are 13 kJ/mol (19%) too high on average for four methylsiloxanes with H₃O⁺ and OH⁻, but 30 (30%) too low against six etch rates of silica. In our own tests, three new searches in place of the one, with an earlier and less thorough way of following them up, moved 102 barriers by 4 kJ/mol (6%) on average, 13 of them by over 10, and by at most 26. Converging and vibrating the structures again in a triple-zeta basis on every atom moved 21 smaller cases' barriers by 1.2 kJ/mol (1.4%) on average, and by at most 4. The forces leave out the grid's response. Adding it, on a finer grid, moved 34 structures' free energies by 0.3 kJ/mol on average (0.4% of a typical barrier), and by at most 3.", "separate_reactants": {"about": "The zero of every level is the cluster alone at 1 mol/L, and the etchant together with its waters at 13.8 mol/L, which is pure water's 55.3 shared among such clusters, each in the continuum.", "cluster": {"centre": "Si6", "centre's_charge": 2.14, "centre's_neighbours": [{"atoms": "Si6–O5", "group": "O(Si), which leaves", "length_ang": 1.567, "bond_order": 0.84, "charge": -1.01, "hydrogen_bonds_accepted": 0}, {"atoms": "Si6–F7", "group": "F", "length_ang": 1.59, "bond_order": 0.65, "charge": -0.57, "hydrogen_bonds_accepted": 0, "angle_from_the_leaving_atom": 113}, {"atoms": "Si6–F8", "group": "F", "length_ang": 1.588, "bond_order": 0.66, "charge": -0.57, "hydrogen_bonds_accepted": 0, "angle_from_the_leaving_atom": 112}, {"atoms": "Si6–F9", "group": "F", "length_ang": 1.59, "bond_order": 0.65, "charge": -0.57, "hydrogen_bonds_accepted": 0, "angle_from_the_leaving_atom": 113}], "highest_filled_eV": -10.622, "lowest_empty_eV": 0.702}, "etchant_with_its_waters": {"molecules": "4 H₂O", "highest_filled_eV": -11.552}}, "mechanism": "associative: the centre takes a new group, and the bond breaks afterwards", "lowest_path_found": [{"point": "the reactants' complex", "molecules": "Si₂C₃H₉OF₃ + 4 H₂O", "free_energy_at_25_C_kJ_per_mol": {"ωB97M-V": 27.7, "PBE0-D3(BJ)": 30.5, "r²SCAN-D4": 26.2, "LC-ωPBE-D3(BJ)": 31.3, "ωB97M-V in C-PCM": 34.1}, "energy_without_thermal_terms_by_ωB97M-V_kJ_per_mol": -23.3, "centre": "Si6", "centre's_charge": 2.1, "centre's_neighbours": [{"atoms": "Si6–O5", "group": "O(Si), which leaves", "length_ang": 1.575, "bond_order": 0.82, "charge": -1.0, "hydrogen_bonds_accepted": 0}, {"atoms": "Si6–F7", "group": "F", "length_ang": 1.589, "bond_order": 0.65, "charge": -0.57, "hydrogen_bonds_accepted": 0, "angle_from_the_leaving_atom": 116}, {"atoms": "Si6–F8", "group": "F", "length_ang": 1.589, "bond_order": 0.65, "charge": -0.57, "hydrogen_bonds_accepted": 0, "angle_from_the_leaving_atom": 116}, {"atoms": "Si6–F9", "group": "F", "length_ang": 1.604, "bond_order": 0.63, "charge": -0.58, "hydrogen_bonds_accepted": 0, "angle_from_the_leaving_atom": 109}]}, {"point": "held point 1", "what": "No clearly lower saddle was found for this part, in which Si6–O10 forms. So B3LYP-D4 held that bond at a series of lengths, and relaxed each structure from its neighbour, starting from an arrangement that the learned potential had searched for. This is that scan's highest point.", "scan's_lengths_ang": [1.88, 1.99, 2.14, 2.31, 2.47], "scan's_B3LYP-D4_energies_above_a_minimum_with_the_bond_whole_kJ_per_mol": [9.8, 8.9, 11.8, 13.0, 12.9], "free_energy_at_25_C_kJ_per_mol": {"ωB97M-V": 30.6, "PBE0-D3(BJ)": 33.9, "r²SCAN-D4": 29.0, "LC-ωPBE-D3(BJ)": 33.3, "ωB97M-V in C-PCM": 40.9}, "energy_without_thermal_terms_by_ωB97M-V_kJ_per_mol": -26.2, "centre": "Si6", "centre's_charge": 2.07, "centre's_neighbours": [{"atoms": "Si6–O5", "group": "O(Si), which leaves", "length_ang": 1.586, "bond_order": 0.8, "charge": -1.0, "hydrogen_bonds_accepted": 0}, {"atoms": "Si6–F7", "group": "F", "length_ang": 1.601, "bond_order": 0.64, "charge": -0.58, "hydrogen_bonds_accepted": 0, "angle_from_the_leaving_atom": 119}, {"atoms": "Si6–F8", "group": "F", "length_ang": 1.627, "bond_order": 0.6, "charge": -0.6, "hydrogen_bonds_accepted": 0, "angle_from_the_leaving_atom": 104}, {"atoms": "Si6–F9", "group": "F", "length_ang": 1.6, "bond_order": 0.64, "charge": -0.58, "hydrogen_bonds_accepted": 0, "angle_from_the_leaving_atom": 119}, {"atoms": "Si6–O10", "group": "OH₂", "length_ang": 2.31, "bond_order": 0.2, "charge": -0.71, "hydrogen_bonds_accepted": 1, "angle_from_the_leaving_atom": 81}]}, {"point": "intermediate 1", "what": "an adduct", "molecules": "Si₂C₃H₁₁O₂F₃ + 3 H₂O", "free_energy_at_25_C_kJ_per_mol": {"ωB97M-V": 20.9, "PBE0-D3(BJ)": 22.5, "r²SCAN-D4": 18.3, "LC-ωPBE-D3(BJ)": 18.7, "ωB97M-V in C-PCM": 31.0}, "energy_without_thermal_terms_by_ωB97M-V_kJ_per_mol": -37.2, "centre": "Si6", "centre's_charge": 2.03, "centre's_neighbours": [{"atoms": "Si6–O5", "group": "O(Si), which leaves", "length_ang": 1.634, "bond_order": 0.71, "charge": -1.0, "hydrogen_bonds_accepted": 1}, {"atoms": "Si6–F7", "group": "F", "length_ang": 1.627, "bond_order": 0.61, "charge": -0.59, "hydrogen_bonds_accepted": 0, "angle_from_the_leaving_atom": 118}, {"atoms": "Si6–F8", "group": "F", "length_ang": 1.672, "bond_order": 0.55, "charge": -0.62, "hydrogen_bonds_accepted": 0, "angle_from_the_leaving_atom": 97}, {"atoms": "Si6–F9", "group": "F", "length_ang": 1.628, "bond_order": 0.6, "charge": -0.59, "hydrogen_bonds_accepted": 0, "angle_from_the_leaving_atom": 119}, {"atoms": "Si6–O10", "group": "OH₂", "length_ang": 1.866, "bond_order": 0.43, "charge": -0.72, "hydrogen_bonds_accepted": 0, "angle_from_the_leaving_atom": 92}]}, {"point": "saddle 1", "what": "Between the two ends of its descents, H25 moves from O11 to O13.", "unstable_mode_per_cm": "333i", "that_mode_mostly_changes": ["O11–H25", "O13–H25"], "free_energy_at_25_C_kJ_per_mol": {"ωB97M-V": 23.0, "PBE0-D3(BJ)": 22.2, "r²SCAN-D4": 13.7, "LC-ωPBE-D3(BJ)": 19.1, "ωB97M-V in C-PCM": 36.0}, "energy_without_thermal_terms_by_ωB97M-V_kJ_per_mol": -23.9, "note": "By ωB97M-V, with the thermal terms, it lies under a neighbouring minimum, and so is no barrier from that side.", "centre": "Si6", "centre's_charge": 2.01, "centre's_neighbours": [{"atoms": "Si6–O5", "group": "O(Si), which leaves", "length_ang": 1.633, "bond_order": 0.72, "charge": -1.01, "hydrogen_bonds_accepted": 0}, {"atoms": "Si6–F7", "group": "F", "length_ang": 1.642, "bond_order": 0.59, "charge": -0.6, "hydrogen_bonds_accepted": 0, "angle_from_the_leaving_atom": 118}, {"atoms": "Si6–F8", "group": "F", "length_ang": 1.695, "bond_order": 0.51, "charge": -0.65, "hydrogen_bonds_accepted": 0, "angle_from_the_leaving_atom": 93}, {"atoms": "Si6–F9", "group": "F", "length_ang": 1.722, "bond_order": 0.47, "charge": -0.62, "hydrogen_bonds_accepted": 1, "angle_from_the_leaving_atom": 94}, {"atoms": "Si6–O11", "group": "OH", "length_ang": 1.699, "bond_order": 0.62, "charge": -0.8, "hydrogen_bonds_accepted": 1, "angle_from_the_leaving_atom": 121}], "other_changing_bonds": [{"atoms": "O11–H25", "length_ang": 1.255, "bond_order": 0.37}, {"atoms": "O13–H25", "length_ang": 1.163, "bond_order": 0.46}]}, {"point": "intermediate 2", "what": "an adduct", "molecules": "Si₂C₃H₁₀O₂F₃⁻ + H₃O⁺ + 2 H₂O", "free_energy_at_25_C_kJ_per_mol": {"ωB97M-V": 23.7, "PBE0-D3(BJ)": 21.7, "r²SCAN-D4": 14.6, "LC-ωPBE-D3(BJ)": 19.1, "ωB97M-V in C-PCM": 43.7}, "energy_without_thermal_terms_by_ωB97M-V_kJ_per_mol": -36.4, "centre": "Si6", "centre's_charge": 1.99, "centre's_neighbours": [{"atoms": "Si6–O5", "group": "O(Si), which leaves", "length_ang": 1.637, "bond_order": 0.71, "charge": -1.01, "hydrogen_bonds_accepted": 0}, {"atoms": "Si6–F7", "group": "F", "length_ang": 1.711, "bond_order": 0.5, "charge": -0.65, "hydrogen_bonds_accepted": 0, "angle_from_the_leaving_atom": 94}, {"atoms": "Si6–F8", "group": "F", "length_ang": 1.642, "bond_order": 0.59, "charge": -0.6, "hydrogen_bonds_accepted": 0, "angle_from_the_leaving_atom": 118}, {"atoms": "Si6–F9", "group": "F", "length_ang": 1.731, "bond_order": 0.47, "charge": -0.62, "hydrogen_bonds_accepted": 1, "angle_from_the_leaving_atom": 91}, {"atoms": "Si6–O11", "group": "OH", "length_ang": 1.683, "bond_order": 0.67, "charge": -0.88, "hydrogen_bonds_accepted": 1, "angle_from_the_leaving_atom": 122}]}, {"point": "saddle 2", "what": "Between the two ends of its descents, H28 moves from O11 to O5.", "unstable_mode_per_cm": "529i", "that_mode_mostly_changes": ["O5–H28", "O11–H28"], "free_energy_at_25_C_kJ_per_mol": {"ωB97M-V": 31.0, "PBE0-D3(BJ)": 28.8, "r²SCAN-D4": 20.9, "LC-ωPBE-D3(BJ)": 26.6, "ωB97M-V in C-PCM": 37.9}, "energy_without_thermal_terms_by_ωB97M-V_kJ_per_mol": -20.5, "centre": "Si6", "centre's_charge": 2.02, "centre's_neighbours": [{"atoms": "Si6–O5", "group": "O(Si), which leaves", "length_ang": 1.777, "bond_order": 0.51, "charge": -0.91, "hydrogen_bonds_accepted": 1}, {"atoms": "Si6–F7", "group": "F", "length_ang": 1.636, "bond_order": 0.59, "charge": -0.59, "hydrogen_bonds_accepted": 0, "angle_from_the_leaving_atom": 90}, {"atoms": "Si6–F8", "group": "F", "length_ang": 1.637, "bond_order": 0.59, "charge": -0.6, "hydrogen_bonds_accepted": 0, "angle_from_the_leaving_atom": 89}, {"atoms": "Si6–F9", "group": "F", "length_ang": 1.694, "bond_order": 0.54, "charge": -0.64, "hydrogen_bonds_accepted": 0, "angle_from_the_leaving_atom": 178}, {"atoms": "Si6–O12", "group": "OH", "length_ang": 1.664, "bond_order": 0.7, "charge": -0.88, "hydrogen_bonds_accepted": 1, "angle_from_the_leaving_atom": 90}], "other_changing_bonds": [{"atoms": "O5–H28", "length_ang": 1.227, "bond_order": 0.39}, {"atoms": "O11–H28", "length_ang": 1.189, "bond_order": 0.44}]}, {"point": "intermediate 3", "what": "an adduct", "molecules": "Si₂C₃H₁₁O₂F₃ + 3 H₂O", "free_energy_at_25_C_kJ_per_mol": {"ωB97M-V": 26.7, "PBE0-D3(BJ)": 27.6, "r²SCAN-D4": 22.4, "LC-ωPBE-D3(BJ)": 24.5, "ωB97M-V in C-PCM": 33.6}, "energy_without_thermal_terms_by_ωB97M-V_kJ_per_mol": -30.1, "centre": "Si6", "centre's_charge": 2.03, "centre's_neighbours": [{"atoms": "Si6–O5", "group": "OH(Si), which leaves", "length_ang": 1.829, "bond_order": 0.45, "charge": -0.84, "hydrogen_bonds_accepted": 0}, {"atoms": "Si6–F7", "group": "F", "length_ang": 1.677, "bond_order": 0.55, "charge": -0.63, "hydrogen_bonds_accepted": 0, "angle_from_the_leaving_atom": 177}, {"atoms": "Si6–F8", "group": "F", "length_ang": 1.626, "bond_order": 0.6, "charge": -0.59, "hydrogen_bonds_accepted": 0, "angle_from_the_leaving_atom": 88}, {"atoms": "Si6–F9", "group": "F", "length_ang": 1.627, "bond_order": 0.6, "charge": -0.59, "hydrogen_bonds_accepted": 0, "angle_from_the_leaving_atom": 87}, {"atoms": "Si6–O11", "group": "OH", "length_ang": 1.655, "bond_order": 0.71, "charge": -0.88, "hydrogen_bonds_accepted": 1, "angle_from_the_leaving_atom": 89}]}, {"point": "saddle 3", "what": "Between the two ends of its descents, Si6–O5 breaks.", "unstable_mode_per_cm": "122i", "that_mode_mostly_changes": ["O5–Si6"], "free_energy_at_25_C_kJ_per_mol": {"ωB97M-V": 41.1, "PBE0-D3(BJ)": 45.0, "r²SCAN-D4": 38.5, "LC-ωPBE-D3(BJ)": 44.3, "ωB97M-V in C-PCM": 46.6}, "energy_without_thermal_terms_by_ωB97M-V_kJ_per_mol": -14.2, "centre": "Si6", "centre's_charge": 2.05, "centre's_neighbours": [{"atoms": "Si6–O5", "group": "OH(Si), which leaves", "length_ang": 2.218, "bond_order": 0.24, "charge": -0.83, "hydrogen_bonds_accepted": 1}, {"atoms": "Si6–F7", "group": "F", "length_ang": 1.605, "bond_order": 0.62, "charge": -0.58, "hydrogen_bonds_accepted": 0, "angle_from_the_leaving_atom": 81}, {"atoms": "Si6–F8", "group": "F", "length_ang": 1.632, "bond_order": 0.59, "charge": -0.61, "hydrogen_bonds_accepted": 0, "angle_from_the_leaving_atom": 176}, {"atoms": "Si6–F9", "group": "F", "length_ang": 1.605, "bond_order": 0.62, "charge": -0.57, "hydrogen_bonds_accepted": 0, "angle_from_the_leaving_atom": 82}, {"atoms": "Si6–O10", "group": "OH", "length_ang": 1.611, "bond_order": 0.82, "charge": -0.92, "hydrogen_bonds_accepted": 0, "angle_from_the_leaving_atom": 86}]}, {"point": "the products' complex", "molecules": "SiH₂O₂F₃⁻ + SiC₃H₁₀O + H₃O⁺ + H₂O", "free_energy_at_25_C_kJ_per_mol": {"ωB97M-V": 28.3, "PBE0-D3(BJ)": 23.9, "r²SCAN-D4": 17.1, "LC-ωPBE-D3(BJ)": 22.5, "ωB97M-V in C-PCM": 40.3}, "energy_without_thermal_terms_by_ωB97M-V_kJ_per_mol": -28.7, "centre": "Si6", "centre's_charge": 2.01, "centre's_neighbours": [{"atoms": "Si6–O5", "group": "OH(Si), which leaves", "length_ang": 3.709, "bond_order": 0, "charge": -0.84, "hydrogen_bonds_accepted": 1}, {"atoms": "Si6–F7", "group": "F", "length_ang": 1.712, "bond_order": 0.5, "charge": -0.66, "hydrogen_bonds_accepted": 0}, {"atoms": "Si6–F8", "group": "F", "length_ang": 1.64, "bond_order": 0.59, "charge": -0.6, "hydrogen_bonds_accepted": 0}, {"atoms": "Si6–F9", "group": "F", "length_ang": 1.686, "bond_order": 0.51, "charge": -0.65, "hydrogen_bonds_accepted": 0}, {"atoms": "Si6–O12", "group": "OH", "length_ang": 1.681, "bond_order": 0.67, "charge": -0.88, "hydrogen_bonds_accepted": 1}, {"atoms": "Si6–O13", "group": "OH", "length_ang": 1.677, "bond_order": 0.68, "charge": -0.87, "hydrogen_bonds_accepted": 1}]}], "barrier": {"at_25_C_kJ_per_mol": {"ωB97M-V": 41.1, "PBE0-D3(BJ)": 45.0, "r²SCAN-D4": 38.5, "LC-ωPBE-D3(BJ)": 44.3, "ωB97M-V in C-PCM": 46.6}, "range_over_the_methods_kJ_per_mol": 8.1, "that_range_as_percent_of_ωB97M-V's_barrier": 20, "by_ωB97M-V_it_runs": "from the separate reactants to saddle 3", "its_parts_by_ωB97M-V_kJ_per_mol": {"energy_in_a_vacuum": 6.7, "the_continuum": -20.9, "zero_point_energy": 7.3, "thermal_enthalpy": -1.3, "minus_T_times_entropy": 49.3}, "the_same_rise_by_the_structures'_B3LYP-D4_kJ_per_mol": 45.5}, "rates": [{"celsius": 25, "barrier_by_ωB97M-V_kJ_per_mol": 41.1, "log10_of_the_rate_per_second_in_pure_water": {"ωB97M-V": 5.6, "PBE0-D3(BJ)": 4.9, "r²SCAN-D4": 6.1, "LC-ωPBE-D3(BJ)": 5.0, "ωB97M-V in C-PCM": 4.6}}, {"celsius": 80, "barrier_by_ωB97M-V_kJ_per_mol": 50.6, "log10_of_the_rate_per_second_in_pure_water": {"ωB97M-V": 5.4, "PBE0-D3(BJ)": 4.8, "r²SCAN-D4": 5.8, "LC-ωPBE-D3(BJ)": 4.9, "ωB97M-V in C-PCM": 4.6}}, {"celsius": 160, "barrier_by_ωB97M-V_kJ_per_mol": 64.4, "log10_of_the_rate_per_second_in_pure_water": {"ωB97M-V": 5.2, "PBE0-D3(BJ)": 4.7, "r²SCAN-D4": 5.5, "LC-ωPBE-D3(BJ)": 4.8, "ωB97M-V in C-PCM": 4.5}}], "other_minima": [{"point": "intermediate 4", "what": "an adduct", "molecules": "Si₂C₃H₁₃O₃F₃ + 2 H₂O", "free_energy_at_25_C_kJ_per_mol": {"ωB97M-V": 27.4, "PBE0-D3(BJ)": 37.9, "r²SCAN-D4": 28.3, "LC-ωPBE-D3(BJ)": 27.9, "ωB97M-V in C-PCM": 40.2}, "energy_without_thermal_terms_by_ωB97M-V_kJ_per_mol": -39.3, "centre": "Si6", "centre's_charge": 1.96, "centre's_neighbours": [{"atoms": "Si6–O5", "group": "O(Si), which leaves", "length_ang": 1.671, "bond_order": 0.64, "charge": -1.03, "hydrogen_bonds_accepted": 0}, {"atoms": "Si6–F7", "group": "F", "length_ang": 1.675, "bond_order": 0.54, "charge": -0.64, "hydrogen_bonds_accepted": 0, "angle_from_the_leaving_atom": 97}, {"atoms": "Si6–F8", "group": "F", "length_ang": 1.676, "bond_order": 0.53, "charge": -0.63, "hydrogen_bonds_accepted": 0, "angle_from_the_leaving_atom": 97}, {"atoms": "Si6–F9", "group": "F", "length_ang": 1.69, "bond_order": 0.52, "charge": -0.64, "hydrogen_bonds_accepted": 0, "angle_from_the_leaving_atom": 167}, {"atoms": "Si6–O10", "group": "OH₂", "length_ang": 1.901, "bond_order": 0.39, "charge": -0.7, "hydrogen_bonds_accepted": 0, "angle_from_the_leaving_atom": 87}, {"atoms": "Si6–O11", "group": "OH₂", "length_ang": 1.951, "bond_order": 0.36, "charge": -0.69, "hydrogen_bonds_accepted": 0, "angle_from_the_leaving_atom": 87}]}], "ways_into_side_wells": [{"from": "intermediate 1", "to": "intermediate 4", "point": "saddle 4", "what": "Between the two ends of its descents, Si6–O13 forms.", "unstable_mode_per_cm": "60i", "that_mode_mostly_changes": ["Si6–O13"], "free_energy_at_25_C_kJ_per_mol": {"ωB97M-V": 36.7, "PBE0-D3(BJ)": 42.6, "r²SCAN-D4": 35.0, "LC-ωPBE-D3(BJ)": 36.2, "ωB97M-V in C-PCM": 49.8}, "energy_without_thermal_terms_by_ωB97M-V_kJ_per_mol": -15.4, "centre": "Si6", "centre's_charge": 2.01, "centre's_neighbours": [{"atoms": "Si6–O5", "group": "O(Si), which leaves", "length_ang": 1.632, "bond_order": 0.71, "charge": -1.0, "hydrogen_bonds_accepted": 1}, {"atoms": "Si6–F7", "group": "F", "length_ang": 1.658, "bond_order": 0.57, "charge": -0.62, "hydrogen_bonds_accepted": 0, "angle_from_the_leaving_atom": 101}, {"atoms": "Si6–F8", "group": "F", "length_ang": 1.637, "bond_order": 0.59, "charge": -0.6, "hydrogen_bonds_accepted": 0, "angle_from_the_leaving_atom": 111}, {"atoms": "Si6–F9", "group": "F", "length_ang": 1.633, "bond_order": 0.59, "charge": -0.6, "hydrogen_bonds_accepted": 0, "angle_from_the_leaving_atom": 108}, {"atoms": "Si6–O12", "group": "OH₂", "length_ang": 1.877, "bond_order": 0.42, "charge": -0.7, "hydrogen_bonds_accepted": 0, "angle_from_the_leaving_atom": 96}, {"atoms": "Si6–O13", "group": "OH₂", "length_ang": 3.168, "bond_order": 0.04, "charge": -0.8, "hydrogen_bonds_accepted": 0, "angle_from_the_leaving_atom": 175}]}], "net_reaction": {"about": "That bond's reaction with the neutral reagent, between separate molecules in the continuum with no explicit water, each at 1 mol/L but for water, which is pure. Against eight measured equilibria, ωB97M-V's net reactions are 28 kJ/mol (109%) too favourable for the four in which HF replaces a borate's OH, and 6 (47%) off on average for the rest.", "smiles": "C[Si](C)(C)O[Si](F)(F)F + O >> C[Si](C)(C)O + O[Si](F)(F)F", "free_energy_at_25_C_kJ_per_mol": {"ωB97M-V": 12.1, "PBE0-D3(BJ)": 13.1, "r²SCAN-D4": 11.1, "LC-ωPBE-D3(BJ)": 15.2, "CCSD(T)": 12.7, "ωB97M-V in C-PCM": 12.1}, "energy_without_thermal_terms_by_ωB97M-V_kJ_per_mol": 30.1}, "other_saddles_or_held_points": {"about": "These are the structures' own B3LYP-D4 energies, with no thermal terms, above the reactants' complex. None is on the paths above.", "list": [{"between": ["intermediate 4", "intermediate 2"], "is_a_saddle": true, "energy_kJ_per_mol": 17.4, "changing_bonds_ang": ["Si–O 2.98", "O–H 1.39", "O–H 1.08"]}, {"between": ["intermediate 2", "an adduct"], "is_a_saddle": true, "energy_kJ_per_mol": 22.9, "changing_bonds_ang": ["O–H 1.05", "Si–O 2.91", "O–H 1.47"]}, {"between": ["intermediate 4", "an adduct"], "is_a_saddle": true, "energy_kJ_per_mol": 25.0, "changing_bonds_ang": ["O–H 1.56", "O–H 1.19", "O–H 1.03", "O–H 1.23", "O–H 1.03", "O–H 1.54"]}, {"between": ["the products' complex", "an adduct"], "is_a_saddle": true, "energy_kJ_per_mol": 30.4, "changing_bonds_ang": ["O–Si 3.00"]}, {"between": ["the reactants' complex", "intermediate 4"], "is_a_saddle": true, "energy_kJ_per_mol": 41.0, "changing_bonds_ang": ["Si–O 3.05", "Si–O 1.95"]}]}, "starts_in_the_search": 29674, "series": ["SiF₃ bound to another Si through O, in which what changes is the group that leaves", "SiF₃–OSi(CH₃)₃ with each etchant"], "structures_ang": {"the separate cluster": ["C 1.600 0.469 -0.942", "Si 0.142 -0.435 -0.227", "C 0.610 -1.481 1.236", "C -0.806 -1.387 -1.507", "O -0.926 0.749 0.353", "Si -1.264 2.105 1.062", "F -1.073 2.047 2.640", "F -2.774 2.532 0.816", "F -0.369 3.318 0.557", "H 1.290 1.130 -1.768", "H 2.099 1.084 -0.174", "H 2.338 -0.249 -1.336", "H 1.304 -2.281 0.927", "H -0.279 -1.954 1.684", "H 1.109 -0.876 2.010", "H -1.126 -0.730 -2.333", "H -1.702 -1.856 -1.069", "H -0.175 -2.185 -1.931"], "the reactants' complex": ["C 1.495 -0.117 -1.790", "Si 1.619 0.065 0.054", "C 1.501 -1.569 0.932", "C 3.144 1.006 0.556", "O 0.279 0.977 0.537", "Si -0.327 2.110 1.448", "F -1.228 1.615 2.660", "F -1.062 3.289 0.678", "F 0.865 2.879 2.198", "O -2.572 0.967 0.345", "O -1.689 -2.290 -1.363", "O -2.178 -1.570 1.250", "O -2.119 0.276 -2.252", "H 2.379 -0.652 -2.176", "H 1.449 0.867 -2.283", "H 0.600 -0.692 -2.073", "H 2.387 -2.187 0.708", "H 0.607 -2.128 0.614", "H 1.452 -1.427 2.025", "H 3.203 1.120 1.650", "H 4.046 0.466 0.221", "H 3.160 2.010 0.102", "H -2.455 0.823 -0.628", "H -3.421 1.423 0.448", "H -1.859 -2.125 -0.402", "H -1.271 0.630 -2.561", "H -1.933 -0.669 -2.026", "H -2.351 -0.623 1.019", "H -2.376 -2.916 -1.638", "H -1.347 -1.559 1.747"], "held point 1": ["C 0.913 -0.679 2.061", "Si -0.629 0.116 1.389", "C -1.390 1.276 2.631", "C -1.859 -1.148 0.797", "O -0.165 1.007 0.040", "Si -0.078 2.366 -0.772", "F -1.111 2.618 -1.969", "F -0.666 3.477 0.260", "F 1.351 3.042 -1.023", "O 0.827 0.954 -2.361", "O -0.719 -1.185 -2.700", "O 2.788 -0.549 -1.091", "O 1.057 -2.696 -1.266", "H 1.348 -1.380 1.332", "H 0.683 -1.241 2.981", "H 1.673 0.081 2.307", "H -1.704 0.714 3.526", "H -2.278 1.781 2.217", "H -0.671 2.049 2.949", "H -2.238 -1.740 1.647", "H -1.398 -1.842 0.077", "H -2.719 -0.662 0.308", "H 0.709 -2.882 -0.380", "H 2.166 0.073 -1.534", "H -0.155 -1.803 -2.167", "H 1.032 1.366 -3.215", "H 2.836 -0.240 -0.174", "H 1.724 -1.978 -1.129", "H -1.535 -1.088 -2.186", "H 0.206 0.192 -2.556"], "intermediate 1": ["C 0.893 0.079 2.608", "Si -0.548 -0.148 1.450", "C -2.081 0.708 2.070", "C -0.875 -1.951 1.119", "O -0.140 0.529 -0.039", "Si 0.823 1.724 -0.598", "F 0.319 2.552 -1.905", "F 0.253 2.924 0.417", "F 2.322 1.885 0.019", "O 1.630 0.577 -1.830", "O 0.085 -0.323 -3.719", "O 2.687 -1.502 -0.603", "O -2.040 -0.226 -2.021", "H 1.805 -0.388 2.202", "H 0.673 -0.393 3.580", "H 1.102 1.146 2.790", "H -2.415 0.261 3.021", "H -2.904 0.611 1.342", "H -1.897 1.781 2.240", "H -1.166 -2.464 2.052", "H 0.023 -2.451 0.722", "H -1.691 -2.081 0.391", "H -1.460 0.050 -1.281", "H 2.932 -1.236 0.298", "H -0.785 -0.288 -3.245", "H 1.049 0.244 -2.595", "H 2.012 -2.188 -0.477", "H -2.655 0.513 -2.145", "H 0.001 0.291 -4.464", "H 2.047 -0.232 -1.398"], "saddle 1": ["C 2.610 0.247 1.456", "Si 1.153 -0.894 1.208", "C 1.194 -2.273 2.465", "C 1.131 -1.580 -0.529", "O -0.277 -0.081 1.470", "Si -1.199 1.126 0.871", "F -1.399 2.473 1.787", "F -2.624 0.497 1.538", "F 0.130 1.921 0.118", "O -4.285 -0.056 -1.148", "O -1.897 1.006 -0.673", "O 1.552 1.813 -2.170", "O -0.852 1.127 -2.851", "H 2.648 1.027 0.681", "H 2.559 0.742 2.440", "H 3.552 -0.325 1.414", "H 2.113 -2.873 2.355", "H 1.172 -1.870 3.491", "H 0.330 -2.946 2.343", "H 0.262 -2.242 -0.678", "H 1.077 -0.771 -1.275", "H 2.044 -2.165 -0.729", "H -4.987 0.614 -1.126", "H -4.562 -0.720 -0.496", "H -1.341 1.073 -1.797", "H -2.808 0.602 -0.762", "H 2.196 1.088 -2.210", "H 1.262 1.847 -1.233", "H -0.887 0.242 -3.252", "H 0.131 1.352 -2.708"], "intermediate 2": ["C 2.422 -0.713 0.449", "Si 1.417 0.699 -0.244", "C 0.852 0.307 -1.980", "C 2.411 2.279 -0.194", "O 0.082 0.844 0.739", "Si -1.408 1.524 0.751", "F -0.990 2.774 -0.339", "F -1.722 2.662 1.892", "F -1.973 0.335 1.875", "O -0.842 -2.770 -0.104", "O -2.625 1.009 -0.290", "O -2.843 -1.568 -0.967", "O -0.560 -1.903 2.237", "H 3.359 -0.839 -0.118", "H 1.864 -1.662 0.398", "H 2.686 -0.529 1.504", "H 0.238 -0.609 -1.993", "H 0.251 1.128 -2.403", "H 1.718 0.142 -2.643", "H 1.838 3.127 -0.602", "H 2.701 2.527 0.841", "H 3.335 2.172 -0.787", "H -3.653 -1.930 -0.575", "H 0.369 -1.697 2.428", "H -1.015 -1.028 2.177", "H -2.667 1.524 -1.110", "H -1.696 -2.254 -0.480", "H -2.806 -0.611 -0.688", "H -0.670 -2.426 0.875", "H -0.075 -2.513 -0.648"], "saddle 2": ["C -0.657 -0.061 2.128", "Si -0.967 0.916 0.573", "C 0.100 2.440 0.520", "C -2.775 1.326 0.400", "O -0.526 -0.116 -0.713", "Si 0.024 0.247 -2.363", "F -1.047 1.480 -2.446", "F -0.472 -1.247 -2.813", "F 0.486 0.562 -3.962", "O 1.612 -2.882 1.011", "O -0.633 -2.468 -0.172", "O 1.573 0.485 -1.803", "O 2.751 -0.500 0.471", "H -1.262 -0.981 2.160", "H 0.404 -0.340 2.219", "H -0.926 0.550 3.006", "H -0.187 3.109 1.348", "H 1.164 2.186 0.641", "H -0.021 2.997 -0.422", "H -3.111 1.927 1.262", "H -3.382 0.406 0.370", "H -2.972 1.901 -0.517", "H 1.496 -2.942 1.972", "H 2.077 -2.015 0.853", "H -0.654 -2.982 -0.997", "H 0.246 -2.694 0.304", "H 2.221 0.710 -2.488", "H -0.586 -1.314 -0.455", "H 2.327 -0.140 -0.345", "H 3.694 -0.561 0.259"], "intermediate 3": ["C -2.963 0.685 0.578", "Si -1.299 -0.137 0.609", "C -0.361 0.266 2.162", "C -1.391 -1.967 0.314", "O -0.352 0.554 -0.669", "Si -0.262 0.171 -2.456", "F -0.231 -0.128 -4.106", "F -1.838 -0.226 -2.385", "F 0.124 1.733 -2.697", "O 1.301 2.290 0.094", "O 0.916 -0.943 -2.122", "O 2.425 -1.549 0.105", "O 3.310 0.832 1.078", "H -3.569 0.334 1.430", "H -3.510 0.458 -0.350", "H -2.859 1.779 0.663", "H -0.272 1.353 2.315", "H 0.650 -0.169 2.142", "H -0.898 -0.156 3.028", "H -1.878 -2.208 -0.642", "H -0.389 -2.424 0.323", "H -1.982 -2.429 1.123", "H 2.086 1.803 0.475", "H 0.340 1.281 -0.365", "H 1.273 -1.405 -2.896", "H 1.844 -1.328 -0.660", "H 1.846 -2.005 0.735", "H 3.009 -0.066 0.782", "H 1.643 2.799 -0.657", "H 3.288 0.803 2.046"], "saddle 3": ["C 1.530 -1.022 1.539", "Si -0.260 -1.095 1.033", "C -0.713 -2.796 0.429", "C -1.399 -0.476 2.363", "O -0.418 0.012 -0.266", "Si -2.260 0.865 -1.160", "F -2.111 1.843 0.104", "F -3.656 1.499 -1.721", "F -2.852 -0.576 -0.777", "O -1.377 1.079 -2.490", "O 2.873 1.973 -1.432", "O 1.151 0.153 -2.378", "O 1.001 2.450 0.520", "H 2.187 -1.286 0.693", "H 1.727 -1.736 2.355", "H 1.807 -0.015 1.889", "H -0.552 -3.537 1.230", "H -1.767 -2.846 0.119", "H -0.084 -3.085 -0.430", "H -1.129 0.546 2.671", "H -2.449 -0.475 2.033", "H -1.321 -1.131 3.248", "H 0.394 1.712 0.314", "H -0.439 0.778 -2.564", "H 2.271 2.211 -0.682", "H 3.672 1.618 -1.015", "H 0.264 -0.094 -0.986", "H 1.534 -0.587 -2.874", "H 0.484 3.252 0.354", "H 1.893 0.766 -2.120"], "the products' complex": ["C 2.127 2.133 0.854", "Si 0.546 1.202 1.158", "C -0.798 1.715 -0.029", "C -0.034 1.333 2.923", "O 0.942 -0.424 0.858", "Si -1.886 -2.290 -0.652", "F -3.388 -1.584 -0.231", "F -2.646 -3.723 -0.896", "F -0.411 -2.994 -1.066", "O 0.628 -0.591 -3.022", "O 2.265 -0.984 -1.192", "O -1.268 -1.956 0.875", "O -1.727 -1.244 -1.953", "H 1.977 3.210 1.032", "H 2.467 2.006 -0.187", "H 2.929 1.784 1.524", "H -1.050 2.779 0.114", "H -1.715 1.125 0.129", "H -0.475 1.576 -1.073", "H -0.923 0.703 3.091", "H 0.753 1.014 3.625", "H -0.307 2.374 3.163", "H 1.734 -0.779 -0.306", "H 1.583 -0.822 -1.998", "H 2.509 -1.926 -1.187", "H 0.179 -1.059 0.909", "H -1.901 -1.525 1.470", "H 0.601 0.353 -3.242", "H -2.439 -0.594 -2.041", "H -0.272 -0.810 -2.648"], "intermediate 4": ["C 0.971 -2.249 0.037", "Si 1.435 -0.450 0.259", "C 1.438 -0.023 2.079", "C 3.121 -0.130 -0.486", "O 0.317 0.537 -0.443", "Si -0.424 0.815 -1.914", "F 0.628 2.000 -2.457", "F 0.339 -0.413 -2.762", "F -1.493 1.094 -3.192", "O -1.438 2.152 -1.021", "O -1.778 -0.480 -1.369", "O -1.833 1.903 1.528", "O -2.300 -0.796 1.238", "H 0.950 -2.529 -1.028", "H -0.023 -2.461 0.464", "H 1.702 -2.898 0.546", "H 1.682 1.042 2.236", "H 2.181 -0.626 2.628", "H 0.449 -0.214 2.527", "H 3.892 -0.743 0.010", "H 3.132 -0.376 -1.561", "H 3.407 0.929 -0.376", "H -2.280 2.406 -1.432", "H -3.198 -1.109 1.432", "H -1.963 -0.606 -0.396", "H -2.632 -0.418 -1.828", "H -1.576 2.071 -0.015", "H -1.010 2.056 2.017", "H -1.708 -1.415 1.696", "H -1.990 0.931 1.584"], "saddle 4": ["C 0.743 1.520 2.640", "Si 0.008 1.501 0.929", "C 1.239 2.064 -0.352", "C -1.562 2.497 0.850", "O -0.423 -0.085 0.560", "Si 0.335 -1.530 0.504", "F -0.011 -2.131 2.011", "F 1.914 -1.381 0.912", "F -0.676 -2.614 -0.182", "O -0.750 -0.890 -3.049", "O -2.632 -0.169 -1.242", "O 0.986 -1.354 -1.248", "O 1.703 -4.365 0.145", "H 1.654 0.903 2.690", "H 1.014 2.549 2.931", "H 0.025 1.134 3.382", "H 2.148 1.439 -0.333", "H 0.805 2.005 -1.364", "H 1.542 3.108 -0.169", "H -1.989 2.498 -0.165", "H -1.358 3.544 1.132", "H -2.320 2.100 1.544", "H -1.022 -1.695 -3.517", "H -1.535 -0.615 -2.505", "H -1.972 -0.087 -0.522", "H -2.997 0.723 -1.347", "H 1.730 -0.741 -1.368", "H 0.300 -1.188 -2.004", "H 2.247 -4.114 -0.618", "H 0.856 -4.625 -0.248"]}, "run_times": ["search by a learned potential (OrbMol-v2) plus a model of solvation, 3 runs (30 atoms): 667 to 941 s each on 32 vCPUs (AMD EPYC, Intel Xeon).", "convergence of saddles, with the descents to their ends, by B3LYP-D4 in C-PCM water, in PySCF, 22 runs (30 atoms): 282 to 1,585 s each on 8 vCPUs (AMD EPYC, Intel Xeon).", "relaxation of the lowest candidates by B3LYP-D4 in C-PCM water, in PySCF, 12 runs (18 to 30 atoms): 135 to 701 s each on 8 vCPUs (AMD EPYC, Intel Xeon).", "vibrations by B3LYP-D4 in C-PCM water, in PySCF, 13 runs (30 atoms): 447 to 925 s each on 32 vCPUs (AMD EPYC, Intel Xeon).", "def2-TZVPD single points in PySCF, in four functionals in SMD water, and in ωB97M-V also in C-PCM and a vacuum, 21 runs (30 atoms): 575 to 963 s each on 8 vCPUs (AMD EPYC, Intel Xeon).", "search by a learned potential (OrbMol-v2) plus a model of solvation, 6 runs (12 to 30 atoms): 20 to 1,593 s each on 16 vCPUs (AMD EPYC, Intel Xeon).", "relaxed scan of a bond by B3LYP-D4 in C-PCM water, in PySCF (30 atoms): 323 s on 8 vCPUs (Intel Xeon).", "vibrations by B3LYP-D4 in C-PCM water, in PySCF (18 atoms): 258 s on 16 vCPUs (AMD EPYC).", "relaxation of the lowest candidates by B3LYP-D4 in C-PCM water, in PySCF, 4 runs (3 to 15 atoms): 16 to 133 s each on 4 vCPUs (AMD EPYC).", "vibrations by B3LYP-D4 in C-PCM water, in PySCF, 4 runs (3 to 15 atoms): 7 to 264 s each on 4 vCPUs (AMD EPYC, Intel Xeon).", "search by a learned potential (OrbMol-v2) plus a model of solvation, 2 runs (3 to 6 atoms): 10 to 93 s each on 4 vCPUs (AMD EPYC).", "def2-TZVPD single points in PySCF, in four functionals in SMD water, and in ωB97M-V also in C-PCM and a vacuum, 5 runs (3 to 18 atoms): 18 to 209 s each on 4 vCPUs (AMD EPYC)."]}